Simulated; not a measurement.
{"formula": "Nb2PdAu", "space_group": "P4/mmm", "property": "optical response and colour of a metal", "method": {"name": "r²SCAN", "program": "dft", "known_error": "In our tests on 21 metals, its reflectance near 633 nm missed the measured one by 4 percentage points in the median, but by 19 to 28 in copper, TiN and AuAl₂, and in an earlier test by 38 in VN."}, "notes": ["The spectrum is that of independent particles, without local fields or spin–orbit coupling. The free electrons' damping isn't calculated, but taken as 0.1 eV. The transitions between bands are smeared by 0.1 eV, and their lifetimes, which would smooth peaks and dips, are left out.", "A reflectance is a flat surface's at normal incidence, and the colour is that of its mirror reflection in daylight. They and ε are means over polarisations. The film is free-standing and has that mean ε, and the sunlight is AM1.5G. The sphere is far smaller than the wavelength, and a value for a range is a mean over photon energy. The dip is the lowest clear local minimum from 390 to 750 nm, and its place is only rough.", "r²SCAN puts the filled d bands of Au too high, so any transitions from them begin too low, in a true metal by some tenths of an eV.", "The lowest plasmon is taken as the first energy at which ε₁ rises through zero with an ε₂ under 2, or under 5 if that zero is sharp. The strongest peak of energy loss can lie far higher. Over 8 eV ε₁ often grazes zero, so the plasmon can be many eV wide, and another zero could have counted. Its energy hasn't been tested against measurement."], "values": {"unscreened_plasma_energy_of_free_electrons_eV": 6.33, "least_unscreened_plasma_energy_over_polarisations_eV": 5.6, "polarisation_of_plasmon_and_onset": "across c", "lowest_plasmon_eV": 13.03, "interband_onset_eV": null, "reflectance_percent": {"450 nm": 48, "550 nm": 57, "633 nm": 68, "650 nm": 69}, "permittivity_at_633_nm": {"ε1": -13, "ε2": 19}, "dip_in_reflectance": {"wavelength_nm": 410, "reflectance_percent": 48}, "interband_ε2": {"0.5 eV": 68, "0.75 eV": 43, "1 eV": 39, "1.25 eV": 35, "1.5 eV": 30, "2 eV": 17, "3 eV": 14, "5 eV": 8.4}, "plasmonic_quality_−ε1/ε2_at_633_nm": 0.72, "colour_CIELAB": {"L*": 81, "a*": 4, "b*": 10, "C*": 11}, "sunlight_absorbed_by_an_opaque_piece_percent": 33, "daylight_through_a_10_nm_film_percent": 27, "width_of_hyperbolic_range_eV": 0.0, "absorption_of_a_small_sphere_in_water_um2_per_um3": {"400 to 700 nm": 16, "700 to 1350 nm": 3.9}, "mean_interband_ε2_from_800_to_2500_nm": 40}, "structure": {"cell": {"a": 3.981, "c": 4.205}, "sites": [["Nb", "2e", 0, 0.5, 0.5], ["Pd", "1a", 0, 0, 0], ["Au", "1c", 0.5, 0.5, 0]], "relaxed_in": "r²SCAN", "starting_structure": "a calculated one from the Alexandria database"}, "ground_state": {"method": "r²SCAN", "program": "dft", "energy_above_hull_meV_per_atom": 41, "magnetic_order": "none"}, "notes_on_the_results": {"notes": ["The free electrons' plasma energy is 6.33 eV (6.7 across c and 5.6 along c). The plasmon is given for light polarised across c, where the crystal conducts best. With the transitions between bands, the lowest plasmon lies at 13.03 eV, where that polarisation's ε₁ rises through zero and ε₂, with the free electrons' part, is 1.5. By axis, the lowest plasmons are: none under 8 eV across c and 7.03 eV (a zero at 2.39 eV is too damped) along c.", "For light polarised across c, the ε₂ of the transitions between bands is already over 1 at 0.3 eV, the lowest energy that is looked at, so no onset is given. A clear window, in which it stays under 1 just above the plasmon, is looked for only where the plasmon lies under 5 eV.", "At 633 nm, by axis, ε is −17 + 22i across c and −6.3 + 12i along c. Depending on the polarisation, it reflects 72% across c and 59% along c, a contrast of 14 points by the unrounded values.", "The absorption of a small sphere of it in water has no strong, clear peak between 0.5 and 5 eV, but rises to 59 μm² per μm³ by 5 eV. The sphere's plasmon needs ε₁ near −3.5 and a small ε₂.", "From 2.39 eV to 4.63 eV, ε₁ is negative for one polarisation and positive for another, and that is the widest of several such stretches. But to count as hyperbolic it has to be larger in size than ε₂ in both, and no such range is 0.05 eV wide. Within that stretch it comes nearest at 3.72 eV, where ε is −4.1 + 17i across c and 3.1 + 13i along c."]}, "run_times": {"this_property": ["r²SCAN single point with independent-particle optics (4 atoms, 864 k-points, 69 bands, k·p interpolation between the k-points): 45 s on 4 vCPUs (AMD EPYC)."]}}